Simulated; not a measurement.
{"formula": "SnO2", "space_group": "Pa-3", "property": "point defect", "of": {"defect": "interstitial Li"}, "method": {"name": "r²SCAN supercell at one k-point, searched from several starting structures in PBEsol, corrected for its size, and set against HSE06's band edges", "program": "VASP 6.6.1, with our DFT code for the band edges and the permittivity, and pydefect 0.10.1 for the correction"}, "notes": ["Charges from +1 to −1 were calculated, in a supercell of 96 atoms whose images lie 10.2 Å apart. There, at one mean-value k-point, away from Γ, VASP relaxed four defect structures with PBEsol, and then, with r²SCAN, the best at each charge that the defect held. A relaxation stops, often at its first step in the second functional, once it is predicted to gain under 4 meV more in the first or 8 meV in the second, and that gain is counted. One that runs out of steps may have up to 50 meV left. The size correction (after Kumagai and Oba) uses a static permittivity of 21.", "Only its likeliest places were calculated, so a lower one may have been missed. Only the nearest neighbours are listed, so longer bonds may be left out. HSE06 often makes so wide a gap too narrow, by a few tenths of an eV or, in the widest, by over 2 eV, so levels may lie further from one edge or both than is given, and one just inside the true gap may be missed. The edges' error also passes into the formation energies of charged states, and of those with a shallow or localised carrier.", "The remaining notes are on the crystal's structure and ground state.", "The gap of an oxide of Zn, Cd, In or tetravalent Sn in r²SCAN is often half the real one."], "structure": {"cell": {"a": 5.101}, "sites": [["Sn", "4a", 0, 0, 0], ["O", "8c", 0.3397, 0.3397, 0.3397]], "relaxed_in": "r²SCAN", "starting_structure": "a calculated one from the Materials Project"}, "values": {"host_band_gap_eV": 2.57, "stable_charges": [1, 0], "transition_levels": [{"charges": "+1/0", "above_valence_band_eV": 2.56, "below_conduction_band_eV": 0.01, "kind": "shallow donor"}], "formation_energy_with_fermi_level_at_valence_band_top_eV": {"+1": -0.67, "0": 1.9}, "formation_energy_with_fermi_level_in_mid_gap_eV": 0.62, "growth_for_these_energies": {"favours_the_defect": "most", "chemical_potentials_from_elements_at_0_K_eV": {"Li": -2.28}, "in_equilibrium_with": ["solid Sn₃O₄ (structure by analogy)", "solid Li₂SnO₃"]}}, "ground_state": {"method": "r²SCAN", "program": "our DFT code", "energy_above_hull_meV_per_atom": 99, "magnetic_order": "none"}, "notes_on_the_results": {"notes": ["Aligned by the mean electrostatic potential, HSE06's valence-band top lies 0.85 eV below r²SCAN's, and its conduction-band bottom 0.09 eV above r²SCAN's, whose gap is 1.62 eV with the supercell's settings. These values leave out spin–orbit coupling, which hardly changes the ground state's gap. Unless it is said below, a deep level stays put while those edges move, so its depth changes by that edge's shift.", "The level (+1/0) is shallow: no deeper state of its electron was found by a search that began in PBEsol, and a hydrogen-like model with a calculated band mass of 0.18 free-electron masses binds it by under 0.01 eV.", "At a charge of +1, it has 4 O at 1.70 to 1.94 Å.", "From its element at 0 K, whatever else that would form, it costs 2.28 eV less.", "O₂ is taken as no richer than at 1000 K and 1 bar, and all else is at 0 K. With the Fermi level less than 0.67 eV above the valence-band top its energy is below zero, so it would form until it had pushed the Fermi level back.", "The remaining notes are on the crystal's structure and ground state.", "The crystal lies 99 meV per atom above another structure of this formula, one from the Materials Project in space group P4_2/mnm."], "on_the_method": {"known_error": "This sort of defect wasn't checked systematically, but donors' levels deeper than 0.1 eV were 0.4 eV from measured ones on average, and anion vacancies' 0.6 eV; formation energies were 0.5 eV off for Schottky and Frenkel pairs, nearly all in halides, and a like calculation of neutral oxygen vacancies was 0.8 eV off."}}, "run_times": {"this_property": ["Our DFT code, r²SCAN single point (12 atoms, 5×5×5 k-mesh): 7 s on 4 vCPUs (Intel Xeon).", "Our DFT code, HSE06 single point with band energies (12 atoms, 5×5×5 k-mesh, bands at 1 k-point): 22 s on 16 vCPUs (Intel Xeon).", "Our DFT code, r²SCAN single point with band energies (12 atoms, 128 k-points, bands at 4 k-points): 6 s on 4 vCPUs (Intel Xeon).", "Our DFT code, r²SCAN DFPT Γ-point phonons, permittivity and Born charges with their ground state (12 atoms, 108 k-points, further k-points of its own for the field's response): 27 s on 16 vCPUs (AMD EPYC).", "pydefect, finite-size charge corrections, 4 runs: 2 to 3 s each on 4 vCPUs (AMD EPYC), summing to 9 s.", "Its runs, timed or not, include those on the perfect crystal, and any on an element, but not those behind its hull of competing phases."]}}